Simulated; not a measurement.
{"formula": "ZrTaAl", "space_group": "Imma", "property": "electric field gradients and quadrupole couplings", "method": {"name": "r²SCAN", "program": "dft", "known_error": "In our tests on 74 crystals, 83 quadrupole couplings of various elements lay typically 10% from the measured ones, and within 25% four times in five, though small ones can be far off."}, "notes": ["The gradients are for atoms at rest. Vzz is the tensor's principal value of largest size. A coupling is the size of eQVzz/h, for the isotope's tabulated quadrupole moment Q (Stone, IAEA, INDC(NDS)-0833, 2021).", "Spin–orbit coupling is left out, which can move the gradients at and beside Ta. In our tests it moved some heavy elements' by next to nothing, and Bi's in Bi₂Se₃ by over half."], "caution": "Some of these results are doubtful; see the notes after them.", "structure": {"cell": {"a": 5.323, "b": 5.45, "c": 7.933}, "sites": [["Zr", "4e", 0, 0.25, 0.617], ["Ta", "4c", 0.25, 0.25, 0.25], ["Al", "4a", 0, 0, 0]], "relaxed_in": "r²SCAN", "starting_structure": "a calculated one from the Alexandria database"}, "values": {"sites": {"Zr": {"Vzz_1e21_V_per_m2": -4.63, "asymmetry": 0.79, "isotope": "91Zr", "quadrupole_coupling_size_MHz": 19.7, "highest_NQR_line_MHz": 5.39}, "Ta": {"Vzz_1e21_V_per_m2": 23.3, "asymmetry": 0.03, "isotope": "181Ta", "quadrupole_coupling_size_MHz": 1785, "highest_NQR_line_MHz": 382}, "Al": {"Vzz_1e21_V_per_m2": 3.32, "asymmetry": 0.8, "Vzz_axis": "at 33° to its shortest bond (to Al)", "isotope": "27Al", "quadrupole_coupling_size_MHz": 11.8, "highest_NQR_line_MHz": 3.22}}}, "ground_state": {"method": "r²SCAN", "program": "dft", "energy_above_hull_meV_per_atom": 80, "magnetic_order": "none"}, "notes_on_the_results": {"notes": ["By Löwdin's projections, Al's p orbital along the axis of Vzz holds 0.72 electrons, and the two across it 0.92 each on average. These counts move charge from anions to cations, so they compare only between sites with like neighbours, and to about 0.03 electron. In our tests an imbalance of under 0.2 electron followed the gradient poorly.", "At Zr and Ta, a coarser mesh of k-points may change the gradient by up to a quarter, or by 0.04 × 10²¹ V/m² where it is small.", "Where the asymmetry is near 1, Vzz's sign and axis say little."]}, "run_times": {"this_property": ["r²SCAN single point with electric field gradients (6 atoms, 3,840 k-points): 12 s on 16 vCPUs (AMD EPYC).", "r²SCAN single point with electric field gradients (6 atoms, 1,536 k-points): 18 s on 4 vCPUs (AMD EPYC).", "r²SCAN single point (6 atoms, 784 k-points): 14 s on 4 vCPUs (AMD EPYC).", "Together these used 5.3 vCPU-minutes."]}}